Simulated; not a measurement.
{"formula": "Cs2LiAl3F12", "space_group": "R-3m", "property": "point defect", "of": {"defect": "Si on Al's site"}, "method": {"name": "DD-RSH-CAM supercell at one k-point, with the atoms held where r²SCAN left them after a search in PBEsol, and corrected for its size", "program": "VASP 6.6.1, with our DFT code for the band gap and the permittivities, and pydefect 0.10.1 for the correction", "known_error": "Seventeen donors' levels were 0.19 eV from measured ones on average, but the six deeper than 0.1 eV were 0.4 off and the worst 1.7."}, "notes": ["Charges from +1 to −1 were calculated, in a supercell of 72 atoms whose images lie 9.9 Å apart. There, at one mean-value k-point, away from Γ, VASP relaxed twelve defect structures with PBEsol, and then, with r²SCAN, the best at each charge that the defect held. A relaxation stops, often at its first step in the second functional, once it is predicted to gain under 4 meV more in the first or 8 meV in the second, and that gain is counted. One that runs out of steps may have up to 50 meV left. The size correction (after Kumagai and Oba) uses a static permittivity of 5.5 to 8.2 by axis.", "The remaining notes are on the crystal's structure and ground state.", "The gap of a halide in r²SCAN is typically 25 to 35% too narrow, by our tests."], "caution": "Some of these results are doubtful; see the notes after them.", "values": {"stable_charges": null, "transition_levels": null}, "structure": {"cell": {"a": 6.974, "c": 17.488}, "sites": [["Cs", "6c", 0, 0, 0.373], ["Li", "3a", 0, 0, 0], ["Al", "9d", 0.5, 0, 0.5], ["F", "18h", 0.1255, 0.8745, 0.1821], ["F", "18h", 0.1385, 0.8615, 0.9317]], "relaxed_in": "r²SCAN", "starting_structure": "a measured one from the Crystallography Open Database"}, "ground_state": {"method": "r²SCAN", "program": "our DFT code", "energy_above_hull_meV_per_atom": 0, "magnetic_order": "none"}, "notes_on_the_results": {"notes": ["VASP then ran DD-RSH-CAM on three of the defect's structures and on the perfect cell, with the atoms held. Those are the states that were stable in r²SCAN or might become so, and the hybrid hasn't tested any other charge. The valence-band top is the perfect cell's highest level, moved by r²SCAN's step from its k-point to the true top, and the gap of 14.0 eV is DD-RSH-CAM's by our DFT code. DD-RSH-CAM's share of exact exchange falls from 100% at short range to 48% at long range, which is the inverse of the crystal's electronic permittivity, and is half way between at 0.3 Å.", "Its levels in DD-RSH-CAM aren't settled, since not every run finished soundly.", "Counting from the valence-band top, the study from r²SCAN's energies, in HSE06's gap of 9.6 eV, has (+1/−1) at 7.58 eV. That puts (+1/−1) 2.03 eV below HSE06's conduction-band bottom.", "These further numbers aren't settled. By DD-RSH-CAM's own states, at +1 and 0, (+1/0) lies 1.71 eV below the conduction-band bottom."]}, "run_times": {"this_property": ["Our DFT code, r²SCAN DFPT permittivity and Born charges with their ground state (18 atoms, 50 k-points, further k-points of its own for the field's response): 17 s on 4 vCPUs (Intel Xeon 6975P-C).", "Our DFT code, RPA@r²SCAN dielectric matrix at one q-point with its ground state (18 atoms, 4 k-points, 1,024 empty bands, 150 eV screening cutoff): 16 s on 16 vCPUs (Intel Xeon).", "Our DFT code, DD-RSH-CAM single point (18 atoms, 3×3×3 k-mesh): 23 s on 16 vCPUs (AMD EPYC).", "Our DFT code, DD-RSH-CAM's screened stand-in single point with band energies (18 atoms, 3×3×3 k-mesh, bands at 1 k-point): 29 s on 16 vCPUs (Intel Xeon).", "Our DFT code, r²SCAN single point (18 atoms, 50 k-points): 7 s on 4 vCPUs (AMD EPYC).", "Our DFT code, HSE06 single point with band energies (18 atoms, 3×3×3 k-mesh, bands at 1 k-point): 25 s on 16 vCPUs (AMD EPYC).", "Our DFT code, r²SCAN single point with band energies (18 atoms, 108 k-points, bands at 4 k-points): 10 s on 4 vCPUs (AMD EPYC).", "Our DFT code, r²SCAN DFPT Γ-point phonons, permittivity and Born charges with their ground state (18 atoms, 50 k-points, further k-points of its own for the field's response): 27 s on 16 vCPUs (AMD EPYC).", "pydefect, finite-size charge corrections, 12 runs: 1 to 4 s each on 4 vCPUs, summing to 30 s.", "Its runs, timed or not, include those on the perfect crystal, and the semilocal search for the defect's structures."]}}